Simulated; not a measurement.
{"subject": "Segregation of B in place of Si to the coincidence interface of B20 CoSi(001) with Ta-terminated WC-type TaN(0001)", "series": ["Guests in place of Si at the coincidence interface of B20 CoSi(001) with Ta-terminated WC-type TaN(0001), in which the guest changes", "B in place of Si at the interfaces of CoSi (B20), in which the other material or the faces that meet changes"], "method": "Plane-wave PAW r²SCAN, at a cutoff of 510 eV, with no spin–orbit coupling, zero-point energy or entropy. The periodic cell has 307 sites and one guest for every 1.54 nm² of the interface, 8.8 Å from its images. Its size is fixed, and its second interface, whose atoms are held, is 11.5 Å away across the CoSi. The learned potential PET-MAD proposed forms at the interface from 97 starts. r²SCAN relaxed 8 of those forms, mostly the likeliest to be lowest. The perfect crystal, in a cell of 128 sites, was searched likewise. Throughout, the perfect crystal included, the guest replaces one Si atom. It may prefer another sort of site, which isn't compared here. A guest beside a vacancy wasn't tried, and a large one may lie lower there. Nor was it tried on the sites of the TaN or inside that, where it may lie lower. Relaxations ran to 0.015 eV/Å, looser than the program's default, on 3 k-points with a Gaussian smearing of 0.25 eV. Each energy is a single point on 18 k-points, at a smearing of 0.15 eV, with a search for lower electronic states, extrapolated to no smearing. In those the program solves a few k-points and interpolates to the rest, which isn't its default, and the search's trials take a coarser mesh. The other cells' meshes are about as dense. The other methods are such single points on r²SCAN's lowest structures, scaled to their own volume of CoSi: PBEsol (480 eV, lengths × 1.0007) and RPBE (480 eV, lengths × 1.0174). Neighbours are an element's atoms up to 1.25 times as far as its nearest. A segregation energy is a form's energy less that of the guest's lowest form in the perfect crystal, so a negative one means that the interface binds it. Whether the guest would dissolve or precipitate isn't tested.", "known_errors": "In our tests on 6 cases at interfaces, twice the area moved the lowest segregation energy by 0.04 eV on average (8% of the mean size, and at most 0.11 eV), and the change in the work of separation by 0.07 eV on average (8% of the mean size, and at most 0.18 eV). Harder searches on other potentials found a form over 0.05 eV lower, in the bulk or at the interface, in none of 20 random cases, and on the faces in 4 of 20. None of those tests had a compound wire or SiO2. ", "lab_check": "Too few measurements could be compared to pass or fail our segregation energies at interfaces. Against the only one, a loosely measured enthalpy at Al's interface with Al₂O₃, r²SCAN bound the guest too weakly, by 57% of the measured size.", "clean_interface": {"method": "r²SCAN", "surface_cells_of_wire_and_partner": [8, 21], "angle_between_their_shortest_lattice_vectors_deg": 0.0, "wire_strain_percent": 0, "partner_principal_strains_percent": [-0.5, -1.5], "wire_thickness_A": 11.5, "partner_thickness_A": 10.9, "wire_atoms_in_a_full_layer": 32, "wire_atoms_added_at_the_interface": 0, "wires_outer_layers": [{"atoms": 32, "spacing_from_the_partners_first_layer_A": 2.45}], "pairs_across_the_interface": {"Co-N": {"shortest_A": 3.55}, "Co-Ta": {"shortest_A": 2.39, "within_3.55_A": {"pairs_per_nm2": 27.3, "mean_A": 2.94}}, "Si-N": {"shortest_A": 3.57}, "Si-Ta": {"shortest_A": 2.43, "within_3.37_A": {"pairs_per_nm2": 27.3, "mean_A": 2.88}}}, "work_of_separation_J_m2": 4.14, "work_of_parting_one_layer_within_the_wire_J_m2": 3.03, "doubts": ["Some of these results are doubtful; see the notes after them."], "found_by": "learned potentials' searches over translations and the number of the wire's formula units, with the lowest forms relaxed in r²SCAN. The orientation and termination were chosen, and the interface was kept sharp.", "notes_on_the_results": {"doubts": ["It has an electronic state 0.25 eV a cell below the one in which it was relaxed."]}}, "doubts": ["Some of these results are doubtful; see the notes after them."], "in_the_perfect_crystal": [{"form": "in place of Si", "r²SCAN": {"site_without_the_guest": {"neighbours": "7 Co at a mean 2.35 Å and 6 Si at a mean 2.71 Å", "Voronoi_volume_A3": 10.6}, "guest_to_neighbours_A": {"Co": [2.18, 2.18, 2.18, 2.25, 2.42, 2.42, 2.42], "Si": [2.66, 2.66, 2.66, 2.72, 2.72, 2.72]}, "guest_Voronoi_volume_A3": 9.9, "largest_move_of_the_host_A": 0.12, "guest_Bader_charge_e": -0.19, "guest_Hirshfeld_moment_muB": 0.0}, "PBEsol": {"guest_Hirshfeld_moment_muB": 0.0}, "RPBE": {"guest_Hirshfeld_moment_muB": 0.0}}], "at_the_interface": [{"form": "in place of Si, 1.3 Å from the plane", "such_places_per_nm2": 0.65, "r²SCAN": {"site_without_the_guest": {"neighbours": "5 Co at a mean 2.30 Å, 3 Si at a mean 2.54 Å and 1 Ta at a mean 2.43 Å", "Voronoi_volume_A3": 11.6}, "guest_off_that_site_A": 0.46, "guest_to_neighbours_A": {"Co": [1.97, 2.0, 2.02, 2.23, 2.26], "Si": [2.32, 2.38, 2.53], "Ta": [2.46]}, "guest_Voronoi_volume_A3": 9.3, "largest_move_of_the_host_A": 0.28, "guest_Bader_charge_e": -0.39, "guest_Hirshfeld_moment_muB": 0.0, "segregation_energy_eV": -1.51}, "PBEsol": {"guest_Hirshfeld_moment_muB": 0.0}, "RPBE": {"guest_Hirshfeld_moment_muB": 0.0}}, {"form": "in place of Si, 1.1 Å from the plane", "such_places_per_nm2": 0.65, "r²SCAN": {"site_without_the_guest": {"neighbours": "5 Co at a mean 2.32 Å, 2 Ta at a mean 2.70 Å and 3 Si at a mean 2.62 Å", "Voronoi_volume_A3": 12.0}, "guest_off_that_site_A": 0.42, "guest_to_neighbours_A": {"Co": [2.02, 2.09, 2.18, 2.18, 2.23], "Si": [2.33, 2.42, 2.63], "Ta": [2.48]}, "guest_Voronoi_volume_A3": 9.9, "largest_move_of_the_host_A": 0.4, "guest_Bader_charge_e": -0.44, "guest_Hirshfeld_moment_muB": 0.0, "segregation_energy_eV": -0.97}}, {"form": "in place of Si, 1.2 Å from the plane", "such_places_per_nm2": 0.65, "r²SCAN": {"site_without_the_guest": {"neighbours": "5 Co at a mean 2.30 Å, 3 Si at a mean 2.55 Å and 2 Ta at a mean 2.62 Å", "Voronoi_volume_A3": 11.2}, "guest_to_neighbours_A": {"Co": [2.06, 2.09, 2.11, 2.14, 2.4], "Si": [2.45, 2.48, 2.52], "Ta": [2.57, 2.67]}, "guest_Voronoi_volume_A3": 9.7, "largest_move_of_the_host_A": 0.21, "guest_Bader_charge_e": -0.51, "guest_Hirshfeld_moment_muB": 0.01, "segregation_energy_eV": -0.96}}, {"form": "off its site, 0.7 Å from the plane, with one Si site left empty 1.6 Å away", "such_places_per_nm2": 0.65, "r²SCAN": {"site_without_the_guest": {"neighbours": "6 Co at a mean 2.30 Å, 5 Si at a mean 2.62 Å and 1 Ta at a mean 2.94 Å", "Voronoi_volume_A3": 10.6}, "guest_off_that_site_A": 1.6, "guest_to_neighbours_A": {"Si": [1.95], "Co": [2.02, 2.1, 2.18], "Ta": [2.2, 2.43, 2.6]}, "guest_Voronoi_volume_A3": 10.4, "largest_move_of_the_host_A": 0.34, "guest_Bader_charge_e": -1.2, "guest_Hirshfeld_moment_muB": 0.01, "segregation_energy_eV": -0.92}}, {"form": "in place of Si, 1.0 Å from the plane", "such_places_per_nm2": 0.65, "r²SCAN": {"site_without_the_guest": {"neighbours": "5 Co at a mean 2.37 Å, 3 Ta at a mean 2.69 Å and 3 Si at a mean 2.69 Å", "Voronoi_volume_A3": 11.9}, "guest_off_that_site_A": 0.4, "guest_to_neighbours_A": {"Co": [2.06, 2.1, 2.12, 2.42], "Si": [2.42, 2.89], "Ta": [2.43, 2.55, 2.57]}, "guest_Voronoi_volume_A3": 10.6, "largest_move_of_the_host_A": 0.23, "guest_Bader_charge_e": -0.69, "guest_Hirshfeld_moment_muB": 0.01, "segregation_energy_eV": -0.7}}, {"form": "in place of Si, 0.7 Å from the plane", "such_places_per_nm2": 0.65, "r²SCAN": {"site_without_the_guest": {"neighbours": "6 Co at a mean 2.39 Å, 5 Si at a mean 2.76 Å and 3 Ta at a mean 3.18 Å", "Voronoi_volume_A3": 12.0}, "guest_off_that_site_A": 1.06, "guest_to_neighbours_A": {"Co": [2.07, 2.17, 2.18], "Si": [2.1], "Ta": [2.36, 2.37, 2.53]}, "guest_Voronoi_volume_A3": 11.2, "largest_move_of_the_host_A": 0.16, "guest_Bader_charge_e": -0.9, "guest_Hirshfeld_moment_muB": 0.01, "segregation_energy_eV": -0.6}}, {"form": "in place of Si, 3.4 Å from the plane (the tightest site)", "such_places_per_nm2": 0.65, "r²SCAN": {"site_without_the_guest": {"neighbours": "7 Co at a mean 2.33 Å and 6 Si at a mean 2.75 Å", "Voronoi_volume_A3": 10.4}, "guest_to_neighbours_A": {"Co": [2.1, 2.12, 2.12, 2.13, 2.44, 2.46, 2.47], "Si": [2.57, 2.6, 2.65, 2.72, 2.77, 3.04]}, "guest_Voronoi_volume_A3": 9.6, "largest_move_of_the_host_A": 0.15, "guest_Bader_charge_e": -0.17, "guest_Hirshfeld_moment_muB": 0.01, "segregation_energy_eV": -0.54}}, {"form": "in place of Si, 0.8 Å from the plane (the roomiest site)", "such_places_per_nm2": 0.65, "r²SCAN": {"site_without_the_guest": {"neighbours": "5 Co at a mean 2.39 Å, 4 Si at a mean 2.78 Å and 3 Ta at a mean 2.98 Å", "Voronoi_volume_A3": 12.7}, "guest_off_that_site_A": 0.73, "guest_to_neighbours_A": {"Co": [2.1, 2.17, 2.53], "Si": [2.15], "Ta": [2.34, 2.51, 2.61]}, "guest_Voronoi_volume_A3": 12.2, "largest_move_of_the_host_A": 0.11, "guest_Bader_charge_e": -0.81, "guest_Hirshfeld_moment_muB": 0.01, "segregation_energy_eV": -0.25}}], "lowest_form": {"segregation_energy_eV": {"r²SCAN": -1.51, "PBEsol": -1.4, "RPBE": -1.28}, "agreement": "The methods agree on the sign. In r²SCAN, PBEsol and RPBE the interface binds the guest. They span 0.23 eV, or 15% of the largest."}, "cohesion": {"method": "The cell is parted between its two materials by 13 Å of vacuum, with a dipole correction, and relaxed. The change in the work of separation is the guest's energy on the faces less that in its lowest form at the interface (Rice and Wang's measure), so a positive one strengthens it and a negative one embrittles it. This is ideal brittle parting, with no plasticity, and it matters only as far as the guest gathers there. r²SCAN relaxed 13 forms on the faces, all but one from the potential. The two materials stay joined at the cell's second interface.", "lab_check": "This sort missed its lab check, of the sign of a guest's effect on adhesion. With the guest in the lowest form that counted on either face, r²SCAN (in some cases r²SCAN+rVV10) had the right sign in 12 of 13 cases where it lowers a measured adhesion, and in 6 of 11 where it raises one (3 of 11 before we found values on oxides' faces unsound, and stopped counting them). With the guest kept on the wire's face those were 9 of 13 and 9 of 11. Most of the measurements are loose, and a bare face can be far more reactive than a real one.", "doubts": ["Some of these results are doubtful; see the notes after them."], "with_the_guest_on_the_face_of_the_wire": {"form": "in place of Si, 0.5 Å beneath the outermost plane of the face of CoSi, though open to the vacuum", "r²SCAN": {"site_without_the_guest": {"neighbours": "5 Co at a mean 2.36 Å and 3 Si at a mean 2.66 Å"}, "guest_off_that_site_A": 0.56, "guest_to_neighbours_A": {"Co": [2.04, 2.05, 2.09, 2.26], "Si": [2.18, 2.29]}, "largest_move_of_the_host_A": 0.1, "guest_Bader_charge_e": -0.44, "guest_Hirshfeld_moment_muB": 0.07, "change_in_work_function_eV": 0.0, "segregation_energy_eV": -0.27}, "PBEsol": {"guest_Hirshfeld_moment_muB": 0.01}, "RPBE": {"guest_Hirshfeld_moment_muB": 0.02}, "change_in_work_of_separation_eV_per_guest": {"r²SCAN": 1.24, "PBEsol": 1.18, "RPBE": 1.06}, "at_this_coverage": {"r²SCAN": {"J_m2": 0.13, "percent_of_the_clean_work": 3.1}}, "agreement": "The methods agree on the sign. In r²SCAN, PBEsol and RPBE it raises the work of separation of the interface. They span 0.18 eV, or 15% of the largest.", "on_another_form": "In PBEsol the change is that of another of r²SCAN's forms there, which lies lower in that method."}, "with_the_guest_on_the_face_of_the_other_material": {"form": "1.4 Å beyond the outermost plane of the face of TaN, with one Si site left empty on the other face", "r²SCAN": {"site_without_the_guest": {"neighbours": "5 Co at a mean 2.36 Å and 3 Si at a mean 2.66 Å"}, "guest_to_neighbours_A": {"Ta": [2.18, 2.18, 2.18]}, "largest_move_of_the_host_A": 0.13, "guest_Bader_charge_e": -1.25, "guest_Hirshfeld_moment_muB": 0.0, "change_in_work_function_eV": -0.01, "segregation_energy_eV": 0.43}, "PBEsol": {"guest_Hirshfeld_moment_muB": 0.0}, "RPBE": {"guest_Hirshfeld_moment_muB": 0.0}, "change_in_work_of_separation_eV_per_guest": {"r²SCAN": 1.94, "PBEsol": 2.75, "RPBE": 1.84}, "at_this_coverage": {"r²SCAN": {"J_m2": 0.2, "percent_of_the_clean_work": 4.9}}, "agreement": "The methods agree on the sign. In r²SCAN, PBEsol and RPBE it raises the work of this parting, which isn't the easiest. They span 0.91 eV, or 33% of the largest."}, "notes_on_the_results": {"doubts": ["In r²SCAN and RPBE, on the faces, the cell without the guest is magnetic, which may be an artefact.", "The clean CoSi parts more easily within itself, so this isn't where the joint would break, and its own atoms may also gain by staying on the other face."]}}, "structure": {"about": "The lowest form at the interface, relaxed in r²SCAN, in Å, from the guest outwards. The interface is normal to z.", "cell": [[8.764, 0.0, 0.0], [-4.382, 17.529, 0.0], [-0.312, -1.051, 22.454]], "atoms": "B 0.00 0.00 0.00; Co 0.04 -0.92 -1.74; Co -0.77 1.79 0.48; Co -0.73 -1.81 0.52; Co 2.18 -0.02 -0.48; Co -2.23 -0.02 -0.36; Si -0.86 1.23 -1.77; Si 1.29 1.98 -0.30; Ta -0.08 -0.01 2.46; Si 1.33 -2.13 -0.28; Co 1.32 1.21 -2.64; Si -2.21 -0.92 -2.51; Si 2.21 -0.91 -2.56; Si -0.87 -3.03 -1.62; Si -3.04 2.07 0.26; Si -3.04 -2.10 0.28; Co 0.03 3.34 -1.66; Ta 1.32 2.49 2.49; Ta 2.81 -0.05 2.51; Ta 1.33 -2.60 2.50; Ta -2.97 -0.12 2.54; Si 0.01 -0.08 -3.96; Ta -1.59 2.56 2.61; Co 3.37 -2.07 0.50; Co 3.37 2.09 0.46; Si 0.02 3.99 0.51; Ta -1.59 -2.67 2.62; Si 0.05 -4.10 0.54; Si 3.57 1.25 -1.75; Co -3.07 1.21 -2.62; Co 1.31 -3.14 -2.49; N 1.34 0.79 4.00; Si 4.31 0.02 0.37; N -0.13 -1.74 4.01; N -1.57 0.81 4.00; Co -0.86 -2.23 -3.81; Co -0.86 2.15 -3.88; Si -2.20 3.42 -2.45; Co -2.16 -4.24 -0.11; Si 2.21 3.43 -2.48; Co -2.17 4.25 -0.21; Co 2.21 4.27 -0.32; Co 2.22 -4.29 -0.27; Co 4.46 -0.98 -1.66; Si 3.58 -3.08 -1.64; Co -3.06 -3.15 -2.50; N 2.79 -1.74 4.03; Co -2.12 -0.03 -4.80; N -0.12 3.31 4.09; Co 2.29 -0.04 -4.80; N -3.02 -1.73 4.08; Si 1.40 -2.29 -4.65; Si 1.40 2.10 -4.75; Ta -0.13 -0.06 5.45; Co 0.05 -5.27 -1.47; Co 3.55 -2.24 -3.80; Co -4.30 3.34 -1.58; Co 3.54 2.16 -3.87; Ta 4.28 -2.60 2.68; Ta -4.47 2.48 2.67; Si 0.02 4.28 -3.87; Ta -0.11 5.06 2.76; Si 0.00 -4.47 -3.73; Si -0.83 5.56 -1.58; Ta -0.17 -5.13 2.80; Si 4.41 -0.10 -3.93; N 2.81 3.29 4.08; Si -2.98 2.11 -4.74; Si -3.00 -2.29 -4.67; N 1.32 -4.24 4.13; N -4.49 0.77 4.02; N -3.05 3.34 4.09; Si 4.34 -4.26 0.57; Co 0.11 -0.98 -6.04; Si -4.43 4.19 0.53; Ta 2.79 -0.06 5.46; Si -2.18 -5.28 -2.27; Ta 1.33 2.45 5.48; Si 2.21 -5.29 -2.33; N -1.60 -4.28 4.18; Ta 1.33 -2.56 5.49; Co 1.32 5.56 -2.46; Ta -1.59 2.45 5.50; Ta 2.75 4.97 2.63; Ta -3.04 -0.06 5.47; Ta -1.59 -2.57 5.53; Ta 2.78 -5.04 2.65; Si -0.78 1.28 -6.17; Co -0.84 6.29 0.68; Ta -3.03 5.07 2.58; Si 1.35 6.35 0.06; Co -0.79 -6.44 0.69; Ta -3.04 -5.15 2.63; Si 1.37 -6.54 -0.02; Co -2.12 -4.43 -4.60; Co -2.11 4.35 -4.74; Co 2.29 -4.42 -4.59; Co -3.06 5.55 -2.44; Co 2.27 4.34 -4.73; Si -0.80 -3.13 -6.00; Co 0.10 3.44 -6.04; N 1.32 0.77 6.92; Co 4.47 -5.33 -1.45; Si -3.01 6.48 0.10; N -1.59 0.77 6.93; N -0.14 -1.72 6.94; Si -4.34 4.28 -3.84; Co 1.37 1.20 -6.99; Si 3.61 1.28 -6.16; N 1.35 5.81 4.16; Si -2.16 -0.93 -6.91; N 4.25 -4.27 4.13; Si 4.41 -4.50 -3.73; Si 2.26 -0.96 -6.91; N -1.61 5.84 4.14; Ta 4.25 -2.57 5.53; Co 3.48 -6.53 0.68; Ta -0.13 4.96 5.57; Co -0.86 6.50 -3.70; Ta -4.51 2.45 5.51; Ta -0.14 -5.08 5.61; Co -0.86 -6.62 -3.61; Co 4.48 -0.99 -6.06; Co 1.40 -3.19 -6.81; Si -0.83 -7.46 -1.47; N 2.78 -1.72 6.95; N -0.14 3.27 6.96; Si 3.62 -3.15 -6.05; Co -3.02 1.24 -7.02; Si -5.19 5.60 -1.57; N -3.06 -1.73 6.96; Co 0.06 7.71 -1.46; Co 0.10 -5.37 -5.81; Ta 2.79 4.95 5.56; N -0.14 -6.79 4.18; Co 1.32 -7.55 -2.33; Ta 1.33 7.46 2.62; Ta 2.78 -5.07 5.57; Si 1.39 6.46 -4.57; Ta -3.05 4.96 5.54; Si -2.11 3.52 -6.92; Si 2.24 3.50 -6.91; Ta 1.33 -7.55 2.61; Ta -3.06 -5.07 5.58; Si 1.40 -6.67 -4.47; Co -4.27 3.44 -6.05; N 2.78 3.27 6.97; Ta -1.60 7.57 2.68; Co -3.05 -3.21 -6.91; Ta -1.62 -7.64 2.70; N -3.06 3.27 6.97; N 1.32 -4.23 7.01; Co -5.21 6.44 0.67; N -4.52 0.77 6.93; Co 3.54 -6.64 -3.62; N -1.60 -4.24 7.02; Si -0.78 5.69 -6.09; N 2.78 -6.73 4.15; Ta -0.15 -0.06 8.39; Si -2.17 7.80 -2.29; N -4.52 5.78 4.13; Si 2.20 7.80 -2.28; Si 3.58 -7.50 -1.49; Si -2.97 6.47 -4.57; Co -0.80 -2.25 -8.15; Si 0.09 -0.15 -8.51; Si -0.02 8.59 0.62; Co -0.77 2.24 -8.33; Si 0.00 -8.74 0.61; Si 5.74 -6.62 0.21; Si -2.21 -5.30 -6.67; Ta 1.32 2.43 8.39; Ta 2.78 -0.06 8.39; Si 2.28 -5.34 -6.69; Ta 1.31 -2.56 8.40; Ta -1.61 2.43 8.40; Ta -3.07 -0.07 8.37; Ta -1.61 -2.57 8.43; Co -4.30 7.75 -1.43; Co -2.14 8.75 -0.15; Co 1.33 5.64 -6.93; Ta 4.27 -7.54 2.78; Co 4.47 -5.39 -5.83; Co -5.24 6.51 -3.69; Ta -4.53 7.48 2.81; N 1.33 5.78 7.02; N 4.24 -4.23 7.01; N -1.60 5.78 7.01; Si 0.07 -4.50 -8.11; N -0.14 8.29 4.18; Co 3.60 -2.28 -8.27; Co 3.59 2.24 -8.29; Co -2.10 -0.08 -9.13; Si 0.03 8.64 -3.68; Si 1.38 -2.48 -8.97; Si 1.47 2.09 -9.06; Co 2.28 -0.20 -9.14; Ta 1.32 7.46 5.60; Co -3.01 5.69 -6.88; Ta -1.60 7.47 5.60; Ta 1.32 -7.57 5.60; Si -0.80 -7.50 -5.81; Ta -1.60 -7.58 5.63; Si 4.45 -0.04 -8.55; Si 0.09 4.40 -8.64; Co 0.09 7.79 -5.84; Si -5.16 5.67 -6.00; Si -2.90 -2.33 -9.01; Co 5.71 -7.56 -2.34; N -0.14 -6.75 7.07; Ta 4.23 -2.56 8.44; Ta -0.14 4.93 8.45; Si -2.94 2.28 -9.05; N 5.72 -6.76 4.20; N -3.06 8.32 4.19; Ta -4.53 2.44 8.42; Ta -0.15 -5.07 8.51; Si 5.77 -6.69 -4.48; N 1.31 0.76 9.83; N -1.62 0.74 9.80; N -0.17 -1.72 9.83; Co -2.10 8.70 -4.54; Co 2.26 8.69 -4.55; Co 1.38 -7.52 -6.65; N 2.78 -6.74 7.05; N -4.52 5.78 7.02; Co -1.97 -4.46 -8.92; Ta 2.78 4.94 8.46; Si 3.61 -7.51 -5.92; Ta -3.07 4.93 8.43; Ta 2.78 -5.06 8.47; Co 2.19 -4.62 -8.90; Co -0.88 -6.58 -7.86; Ta 4.24 -7.57 5.62; Ta -3.07 -5.07 8.48; N -0.16 3.24 9.83; Si -4.35 8.65 -3.67; N 2.78 -1.69 9.85; Ta -4.52 7.46 5.63; Si -4.31 4.44 -8.36; Co 2.35 4.48 -9.09; Co -2.16 4.56 -9.11; N -3.07 -1.75 9.86; Si 2.20 7.87 -6.72; Si -2.09 7.90 -6.76; Co -4.28 7.80 -5.84; Co -0.78 6.70 -8.32; N 2.78 3.28 9.88; Si 4.47 -4.48 -8.73; N -3.07 3.22 9.86; N 1.31 -4.22 9.89; N -4.54 0.79 9.82; N -0.14 8.29 7.05; N -1.62 -4.24 9.90; Co -6.55 8.74 -0.11; Si 1.14 -6.59 -8.71; N -5.97 8.27 4.22; Co 3.63 -6.57 -8.11; Ta 0.15 0.97 -11.08; Ta -1.27 -1.52 -11.09; N 5.71 -6.74 7.06; N -3.06 8.29 7.06; Si 1.49 6.74 -8.97; Ta 1.32 7.44 8.49; Ta -1.60 7.44 8.48; Ta 1.32 -7.58 8.51; N -1.60 5.73 9.85; N 1.32 5.74 9.90; Ta -1.60 -7.58 8.55; N 4.23 -4.19 9.89; Ta 1.29 -2.47 11.22; Ta 3.07 1.08 -11.14; Ta -3.07 -0.06 11.20; Co 5.70 -7.57 -6.75; Si -3.07 6.82 -8.93; Co -5.20 6.65 -8.06; Ta 0.17 -4.00 -10.96; Ta -1.28 3.41 -11.12; Ta 1.60 3.50 -11.22; Ta 4.51 -1.42 -11.05; N -0.15 -6.73 9.99; Ta -2.79 -3.99 -11.13; Ta 4.24 -7.57 8.51; Ta 3.08 -3.95 -11.09; Ta -4.53 7.44 8.53; N 2.79 -6.70 9.92; N -4.52 5.76 9.91; Ta -4.23 3.50 -11.04; N -5.98 8.28 7.08; Si 0.09 8.87 -8.73; Si 5.86 -6.56 -8.82; Ta 0.15 5.90 -11.07; Si -4.31 8.76 -8.04; Ta -1.26 -6.53 -10.91; Co -2.21 8.98 -8.91; N -0.16 8.28 9.91; Ta 3.09 6.01 -11.06; Ta 1.65 -6.52 -11.10; Ta -2.71 5.93 -11.22; N -3.06 8.24 9.96; N 5.69 -6.76 9.98; Ta 4.51 -6.58 -11.04; Ta -1.28 8.40 -11.07; Ta 1.60 8.46 -11.10; Co -6.31 8.89 -8.88; N -5.98 8.27 9.99; Ta -4.20 8.45 -10.94"}, "notes_on_the_results": {"doubts": ["r²SCAN gives CoSi moments here that are probably that functional's error, and which have moved its values at such interfaces by up to about 30%. So the other methods are the better guide.", "In r²SCAN, at the interface, the cell without the guest is magnetic, which may be an artefact."]}, "run_times": ["relaxations with the learned potential PET-MAD, which propose the guest's sites, 3 runs (128 to 307 atoms): 106 to 876 s each on 16 vCPUs (AMD EPYC, Intel Xeon).", "r²SCAN relaxation, 2 runs (128 atoms): 131 to 175 s each on 8 vCPUs (AMD EPYC, Intel Xeon).", "r²SCAN single point, with a search for lower electronic states, in the DFT code, 4 runs (128 to 307 atoms): 32 to 782 s each on one H200.", "PBEsol stresses of the perfect crystal, for its lattice, in the DFT code (8 atoms): 11 s on 16 vCPUs (AMD EPYC).", "PBEsol single point, with a search for lower electronic states, in the DFT code (128 atoms): 239 s on 16 vCPUs (AMD EPYC).", "PBEsol single point, with a search for lower electronic states, in the DFT code, 3 runs (128 to 307 atoms): 21 to 96 s each on one H200.", "RPBE stresses of the perfect crystal, for its lattice, in the DFT code (8 atoms): 11 s on 16 vCPUs (AMD EPYC).", "RPBE single point, with a search for lower electronic states, in the DFT code (128 atoms): 313 s on 16 vCPUs (Intel Xeon).", "RPBE single point, with a search for lower electronic states, in the DFT code, 5 runs (128 to 307 atoms): 24 to 155 s each on one H100.", "r²SCAN relaxation, 2 runs (307 atoms): 26 to 288 s each on one H200.", "r²SCAN relaxation, 9 runs (307 atoms): 588 to 3,857 s each on 16 vCPUs (AMD EPYC, Intel Xeon).", "r²SCAN single point, with a search for lower electronic states, in the DFT code, 11 runs (307 atoms): 145 to 574 s each on one H100.", "PBEsol single point, with a search for lower electronic states, in the DFT code, 4 runs (307 atoms): 47 to 145 s each on one H100.", "RPBE single point, with a search for lower electronic states, in the DFT code, 2 runs (307 atoms): 68 to 130 s each on one H200.", "r²SCAN relaxation, 14 runs (307 atoms): 188 to 1,281 s each on one H100."]}